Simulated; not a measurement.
{"formula": "Ag2MgMnO4", "space_group": "P2/m", "property": "magnetic ground state among collinear orders", "method": {"name": "r²SCAN+U (U = 1.7 eV on Mn)", "program": "dft", "known_error": "On oxides and halides with a U in our tests, it told rightly whether a magnet has a net moment or is an antiferromagnet in 158 of 184, missed measured ordered moments by 0.3 μB on average, and gave an order to 10 of 11 that really have none. Its competing phases and elements may have used one too. Put on one zero, their energies agreed within 0.13 meV per atom in nine of ten, but about one magnetic run in fifty ended in another state."}, "notes": ["The moments are spins alone, and a site's is that within a sphere whose radius is about 0.4 of its atom's shortest bond.", "A label such as O2 counts that element's sites, in the structure's order.", "In our tests on oxides, the gap in r²SCAN with a U missed measured ones by 0.5 eV on average, and was about as often too wide as too narrow."], "caution": "Some of these results are doubtful; see the notes after them.", "values": {"magnetic_order": "antiferromagnetic", "kind_of_order_is_decided_in_this_method": true, "net_moment_μB_per_formula_unit": 0.0, "site_moments_μB": {"Mn": [2.69, -2.69], "O2": [0.06, -0.06]}, "list_of_orders": [{"order": "the ground state's order (spins opposed in none of the Mn–Mn pairs at 2.97 Å, none at 5.20 Å and all at 6.41 Å)", "energy_meV_per_magnetic_atom": -2.6}, {"order": "spins opposed in none of the Mn–Mn pairs at 2.97 Å, half at 5.20 Å and all at 6.41 Å", "energy_meV_per_magnetic_atom": -2.1}, {"order": "spins opposed in none of the Mn–Mn pairs at 2.97 Å, all at 5.20 Å and all at 6.41 Å", "energy_meV_per_magnetic_atom": -1.6}, {"order": "spins opposed in none of the Mn–Mn pairs at 2.97 Å, all at 5.20 Å and none at 6.41 Å", "energy_meV_per_magnetic_atom": -1.1}, {"order": "parallel spins", "energy_meV_per_magnetic_atom": 0}, {"order": "spins opposed in all of the Mn–Mn pairs at 2.97 Å, none at 5.20 Å and all at 6.41 Å", "energy_meV_per_magnetic_atom": 22}]}, "structure": {"cell": {"a": 5.199, "b": 2.969, "c": 6.406, "beta": 106.51}, "sites": [["Ag", "1a", 0, 0, 0], ["Ag", "1e", 0.5, 0.5, 0], ["Mg", "1f", 0, 0.5, 0.5], ["Mn", "1g", 0.5, 0, 0.5], ["O", "2m", 0.1333, 0, 0.338], ["O", "2n", 0.4085, 0.5, 0.661]], "relaxed_in": "r²SCAN+U (U = 1.7 eV on Mn)", "starting_structure": "a calculated one, made by putting other elements into a structure from the Materials Project or the Crystallography Open Database and relaxing it with the learned potential PET-OMat"}, "ground_state": {"method": "r²SCAN+U", "program": "dft", "energy_above_hull_meV_per_atom": 0}, "notes_on_the_results": {"notes": ["By their coarse meshes of k-points, the list's energies can be several meV off.", "Spins are parallel out to 5.99 Å, and opposed in all of the Mn–Mn pairs at 6.41 Å and in all at 7.01 Å. The spins form alternating (001) layers, 6.1 Å apart.", "This is the lowest state found from 12 collinear starts. The list's distances and energies, per Mn, are from rougher runs with fewer k-points, on the structure relaxed from parallel spins. With the full k-points, and relaxed only where that promised a gain, this state lies 2.6 meV per Mn below parallel spins. Relaxing this order promised next to no gain, so its structure is the one to which the parallel start relaxed. The list leaves out further states, from +7.6 up."]}}